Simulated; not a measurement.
{"material": "amorphous SiO₂/largely crystalline HfO₂ with an oxide layer of 75% Ga and 25% Nb", "family": "dipole layers between amorphous silica and largely crystalline hafnia", "design": {"dopant": "Nb", "codopant": "Ga", "share": 75}, "added_cations_1e14_per_cm2": {"Ga": 5.44, "Nb": 1.81}, "method": "Learned potentials made this structure. NEP89 quenched the two films, and PET-MAD relaxed them, and then, with every mass set to 25 u, melted the middle of the stack at 5000 K, held it at 3200 K for 4.5 ps, cooled it to 1400 K in 9 ps and then to 100 K, and relaxed it. r²SCAN at 500 eV (PAW, Γ point, dipole correction) then relaxed it for up to 12 steps, towards 0.12 eV/Å. Atoms tagged 0 stayed where the potentials put them, and those tagged 2 moved as one body. The undoped stacks' and crystalline oxides' values were calculated beforehand in the DFT code, with the same PAW files. A threshold shift is the vacuum step of a blank, which is the same stack with a layer of HfO₂, less this stack's.", "check_against_measurements": "This method missed its check: for six elements, differences between mean shifts were 0.32 V off, where 0.25 was allowed and predicting no change gives 0.44. That supports a large change's direction, and not its size. The other quantities are unchecked. No measured shift was compared for Ga. No measured shift was compared for Nb.", "limits": "There is no silicon channel, gate metal or fixed charge, and the layer was put at the interface by hand. The potentials have no explicit long-range electrostatics. PET-MAD's energies favour large dipoles more than r²SCAN's do, so it probably exaggerates differences between layers. The slab's free faces can set its gap. The melt's height is fixed by an assumed volume for each oxide, which the added thickness mostly repeats.", "note": "This is one small glass. Its step scatters from glass to glass by 0.6 to 1.2 V, depending on the layer, so only the mean of many is a prediction. A state's shares are as the DFT code divides it among the atoms, and another division would give other shares.", "zero_of_the_shifts": "The blank only adds HfO₂ to HfO₂, which should shift nothing, yet its vacuum step lies 0.26 ± 0.05 V from that of the stack with no layer, for an unknown cause. So the zero of these shifts is unsure by about that much, and those from the blank were mostly more negative than the measured ones.", "threshold_shift_of_all_cells_V": {"mean": 0.107, "standard_error": 0.062, "cells": 126, "mean_from_the_stack_with_no_layer": 0.369}, "r2SCAN": {"vacuum_step_hafnia_less_silica_eV": -2.439, "slab_gap_eV": 2.741, "highest_filled_state_shares": {"O": 0.96, "Si": 0.03, "Hf": 0.0, "Ga": 0.01, "Nb": 0.0}, "lowest_empty_state_shares": {"O": 0.31, "Si": 0.01, "Hf": 0.04, "Ga": 0.02, "Nb": 0.63}, "threshold_shift_V": 0.609, "largest_force_left_eV_per_angstrom": 0.067, "dopants": {"Ga": {"effective_coordination_number": 4.1, "oxygen_bond_angstrom": 1.862, "share_of_its_oxygens_on_Si": 0.27, "share_of_its_oxygens_on_Hf": 0.77}, "Nb": {"effective_coordination_number": 5.82, "oxygen_bond_angstrom": 1.988, "share_of_its_oxygens_on_Si": 0.31, "share_of_its_oxygens_on_Hf": 0.85}}, "Si_O_Si_bridges": 40, "oxygens_on_one_Si": 16, "O_O_bonds": 0}, "structure_from_the_learned_potentials": {"cell_angstrom": [10.5, 10.5, 29.0], "elements": "O O Si O O Si O O O O Si Si O Si O O Si Si Si O Si O O O Si Si O O O O Si Si O O O O Si O O O O O Si O Si Si O Si O O O O Si O O O O O O O O Si O Si Si Si O O Si O O O O O Hf O O O O O O Hf Hf Hf Hf O Hf Hf O O O O O O O Hf O Hf O O O O O O Hf O Hf Hf O O Hf O Hf O O O O O Hf Hf Hf O O Hf O O O Hf O O O Hf Hf O O Hf O O O O Hf Hf O O O Ga O O O Ga O Nb O Ga Ga O O Ga O O O Nb O Ga O O", "tags": "1001110011011110011100101001010001101000000101000011000101100111111101012112212121111221111122222121122112221122212211111111222211122122121122221111111111111111111111", "positions_angstrom": [[10.182, 5.96, 11.698], [4.109, 6.675, 7.514], [1.584, 4.051, 8.037], [8.819, 9.626, 12.478], [7.68, 5.586, 10.698], [1.091, 6.711, 12.025], [2.352, 7.379, 5.761], [8.678, 5.124, 7.654], [2.306, 1.759, 9.757], [8.981, 3.411, 9.745], [1.629, 8.667, 6.481], [8.678, 5.408, 11.949], [7.966, 9.563, 15.159], [1.431, 8.835, 9.714], [3.406, 3.935, 14.993], [1.655, 8.47, 8.108], [7.398, 9.168, 8.57], [0.936, 7.907, 14.894], [9.155, 10.133, 10.944], [8.823, 3.792, 12.257], [3.836, 0.393, 6.339], [2.869, 3.189, 7.569], [1.964, 5.061, 17.265], [0.127, 3.354, 7.873], [6.669, 7.071, 13.726], [7.943, 5.652, 6.29], [7.91, 9.407, 5.47], [0.036, 9.603, 10.226], [6.96, 10.434, 7.65], [1.51, 7.534, 10.685], [5.672, 6.67, 7.934], [6.789, 10.482, 6.029], [5.194, 10.15, 5.789], [2.732, 9.756, 9.953], [2.376, 8.352, 15.376], [5.534, 3.272, 6.695], [7.604, 9.882, 13.554], [0.074, 8.82, 5.993], [6.182, 8.06, 8.629], [6.534, 6.389, 6.602], [7.602, 4.289, 5.418], [2.514, 9.981, 6.087], [3.943, 3.288, 6.34], [4.674, 0.873, 10.55], [9.007, 8.393, 6.196], [2.646, 3.838, 16.423], [3.984, 0.674, 7.944], [2.973, 6.073, 6.508], [8.116, 2.613, 7.321], [3.692, 1.853, 5.585], [5.77, 2.209, 15.943], [1.792, 4.326, 9.625], [9.042, 3.619, 8.169], [3.614, 4.779, 5.686], [7.008, 1.477, 5.385], [5.077, 5.454, 11.403], [8.846, 6.849, 5.643], [0.794, 7.686, 13.31], [6.224, 3.31, 10.496], [8.65, 8.45, 7.794], [5.913, 5.393, 8.902], [3.464, 0.636, 9.513], [9.119, 1.241, 11.118], [9.504, 2.802, 11.144], [1.993, 3.078, 10.639], [6.223, 4.913, 10.4], [7.969, 6.34, 13.07], [2.291, 5.76, 12.54], [7.038, 2.917, 6.155], [7.904, 9.643, 10.02], [1.665, 5.462, 7.259], [3.256, 3.328, 11.621], [0.573, 5.926, 23.609], [9.379, 5.982, 19.819], [2.413, 7.707, 19.546], [8.214, 7.667, 21.6], [5.493, 0.672, 21.795], [7.452, 4.091, 14.776], [8.258, 2.416, 23.554], [1.603, 9.551, 19.977], [0.568, 2.426, 23.614], [2.764, 0.722, 19.489], [7.955, 7.628, 19.458], [8.2, 4.074, 19.451], [3.154, 9.908, 16.345], [0.566, 9.429, 23.615], [6.966, 4.167, 23.182], [5.536, 2.318, 18.022], [3.345, 0.801, 15.019], [4.154, 0.681, 18.005], [6.848, 9.454, 19.77], [5.118, 9.44, 16.491], [8.214, 4.165, 21.596], [8.258, 9.412, 23.56], [5.493, 4.172, 21.792], [1.716, 7.677, 23.186], [0.243, 0.674, 21.798], [7.072, 5.181, 16.287], [2.964, 7.683, 21.599], [6.789, 2.334, 19.68], [3.516, 8.335, 18.034], [8.214, 0.664, 21.602], [5.493, 7.675, 21.794], [6.896, 5.736, 19.657], [4.032, 4.933, 12.963], [0.241, 7.677, 21.799], [4.378, 2.423, 22.081], [6.964, 7.668, 23.185], [6.772, 0.535, 17.832], [1.561, 0.211, 17.695], [1.714, 0.677, 23.189], [8.263, 5.911, 23.555], [9.629, 2.421, 22.083], [4.071, 2.486, 19.932], [5.817, 2.42, 23.609], [3.009, 9.428, 23.559], [4.014, 5.903, 19.793], [9.833, 4.003, 18.012], [2.763, 4.137, 19.426], [8.005, 0.683, 19.598], [0.188, 5.887, 17.972], [9.507, 0.517, 18.073], [0.119, 6.696, 15.776], [0.15, 2.207, 17.655], [2.964, 4.175, 21.596], [3.014, 5.927, 23.55], [3.011, 2.43, 23.558], [9.631, 5.921, 22.083], [7.111, 0.916, 13.614], [9.356, 9.32, 19.977], [1.504, 5.787, 19.604], [9.627, 9.424, 22.086], [6.962, 0.667, 23.186], [6.198, 7.674, 18.295], [5.82, 5.921, 23.606], [4.381, 5.924, 22.077], [4.197, 9.6, 20.0], [0.243, 4.172, 21.798], [8.517, 8.804, 17.563], [9.336, 2.35, 19.95], [1.718, 4.174, 23.184], [4.376, 9.424, 22.084], [5.816, 9.42, 23.612], [2.964, 0.681, 21.602], [5.26, 5.507, 16.899], [7.391, 2.298, 14.834], [5.104, 2.974, 13.208], [7.101, 3.763, 17.746], [10.331, 9.034, 15.355], [0.224, 9.606, 18.673], [7.302, 7.078, 15.291], [8.922, 7.881, 16.022], [5.314, 6.242, 13.878], [5.392, 6.042, 18.606], [8.203, 0.206, 16.62], [6.563, 8.632, 13.272], [0.671, 7.846, 18.26], [4.372, 2.226, 14.711], [8.631, 6.309, 17.317], [1.535, 2.478, 19.177], [1.45, 2.744, 16.298], [5.342, 9.388, 18.358], [3.742, 3.436, 17.629], [4.975, 2.405, 11.423], [8.804, 1.798, 15.983], [0.598, 2.873, 11.424]]}, "structure_after_r2SCAN": {"cell_angstrom": [10.5, 10.5, 29.0], "elements": "O O Si O O Si O O O O Si Si O Si O O Si Si Si O Si O O O Si Si O O O O Si Si O O O O Si O O O O O Si O Si Si O Si O O O O Si O O O O O O O O Si O Si Si Si O O Si O O O O O Hf O O O O O O Hf Hf Hf Hf O Hf Hf O O O O O O O Hf O Hf O O O O O O Hf O Hf Hf O O Hf O Hf O O O O O Hf Hf Hf O O Hf O O O Hf O O O Hf Hf O O Hf O O O O Hf Hf O O O Ga O O O Ga O Nb O Ga Ga O O Ga O O O Nb O Ga O O", "tags": "1001110011011110011100101001010001101000000101000011000101100111111101012112212121111221111122222121122112221122212211111111222211122122121122221111111111111111111111", "positions_angstrom": [[10.285, 5.868, 11.66], [4.109, 6.675, 7.514], [1.584, 4.051, 8.037], [8.903, 9.522, 12.428], [7.783, 5.532, 10.626], [1.186, 6.639, 11.968], [2.352, 7.379, 5.761], [8.678, 5.124, 7.654], [2.338, 1.724, 9.759], [9.019, 3.349, 9.738], [1.629, 8.667, 6.481], [8.769, 5.348, 11.887], [8.166, 9.44, 15.075], [1.471, 8.804, 9.702], [3.565, 3.811, 14.891], [1.655, 8.47, 8.108], [7.398, 9.168, 8.57], [1.107, 7.805, 14.826], [9.206, 10.086, 10.912], [8.875, 3.74, 12.236], [3.836, 0.393, 6.339], [2.869, 3.189, 7.569], [2.166, 4.901, 17.194], [0.127, 3.354, 7.873], [6.761, 6.997, 13.676], [7.943, 5.652, 6.29], [7.91, 9.407, 5.47], [0.076, 9.555, 10.203], [6.96, 10.434, 7.65], [1.572, 7.485, 10.643], [5.672, 6.67, 7.934], [6.789, 10.482, 6.029], [5.194, 10.15, 5.789], [2.769, 9.721, 9.962], [2.568, 8.225, 15.267], [5.534, 3.272, 6.695], [7.704, 9.779, 13.504], [0.074, 8.82, 5.993], [6.182, 8.06, 8.629], [6.534, 6.389, 6.602], [7.602, 4.289, 5.418], [2.514, 9.981, 6.087], [3.943, 3.288, 6.34], [4.719, 0.824, 10.521], [9.007, 8.393, 6.196], [2.827, 3.685, 16.324], [3.984, 0.674, 7.944], [2.973, 6.073, 6.508], [8.116, 2.613, 7.321], [3.692, 1.853, 5.585], [5.955, 2.123, 15.833], [1.82, 4.304, 9.628], [9.042, 3.619, 8.169], [3.614, 4.779, 5.686], [7.008, 1.477, 5.385], [5.217, 5.411, 11.421], [8.846, 6.849, 5.643], [0.878, 7.614, 13.252], [6.299, 3.277, 10.397], [8.65, 8.45, 7.794], [5.913, 5.393, 8.902], [3.491, 0.598, 9.507], [9.197, 1.186, 11.139], [9.566, 2.748, 11.127], [2.044, 3.048, 10.628], [6.31, 4.88, 10.357], [8.06, 6.304, 12.991], [2.407, 5.718, 12.495], [7.038, 2.917, 6.155], [7.922, 9.645, 10.015], [1.665, 5.462, 7.259], [3.334, 3.296, 11.585], [0.803, 5.796, 23.474], [9.595, 5.862, 19.689], [2.63, 7.57, 19.425], [8.443, 7.537, 21.465], [5.723, 0.542, 21.66], [7.635, 4.0, 14.696], [8.488, 2.285, 23.42], [1.836, 9.422, 19.864], [0.798, 2.296, 23.479], [2.992, 0.596, 19.355], [8.171, 7.493, 19.335], [8.392, 3.946, 19.314], [3.379, 9.772, 16.217], [0.796, 9.299, 23.48], [7.195, 4.036, 23.047], [5.752, 2.193, 17.886], [3.58, 0.675, 14.917], [4.389, 0.537, 17.88], [7.072, 9.322, 19.64], [5.348, 9.292, 16.367], [8.443, 4.034, 21.462], [8.488, 9.282, 23.426], [5.722, 4.042, 21.657], [1.945, 7.547, 23.051], [0.473, 0.544, 21.663], [7.18, 5.106, 16.162], [3.193, 7.553, 21.464], [7.021, 2.199, 19.545], [3.75, 8.196, 17.926], [8.443, 0.534, 21.467], [5.722, 7.545, 21.659], [7.104, 5.611, 19.565], [4.134, 4.857, 12.924], [0.471, 7.546, 21.664], [4.607, 2.292, 21.946], [7.194, 7.537, 23.05], [7.005, 0.406, 17.698], [1.813, 0.061, 17.573], [1.943, 0.546, 23.054], [8.492, 5.781, 23.42], [9.858, 2.291, 21.949], [4.296, 2.354, 19.802], [6.046, 2.29, 23.474], [3.239, 9.298, 23.425], [4.225, 5.777, 19.694], [10.023, 3.885, 17.899], [2.961, 4.004, 19.293], [8.235, 0.546, 19.461], [0.388, 5.753, 17.87], [9.743, 0.371, 17.936], [0.31, 6.575, 15.699], [0.33, 2.095, 17.558], [3.194, 4.045, 21.461], [3.244, 5.797, 23.415], [3.241, 2.3, 23.423], [9.86, 5.791, 21.948], [7.219, 0.81, 13.588], [9.594, 9.201, 19.851], [1.71, 5.648, 19.499], [9.856, 9.294, 21.952], [7.192, 0.537, 23.052], [6.419, 7.526, 18.172], [6.05, 5.79, 23.471], [4.611, 5.793, 21.943], [4.437, 9.481, 19.867], [0.472, 4.041, 21.663], [8.727, 8.662, 17.479], [9.568, 2.212, 19.8], [1.948, 4.044, 23.049], [4.606, 9.294, 21.95], [6.045, 9.29, 23.478], [3.194, 0.551, 21.468], [5.373, 5.363, 16.821], [7.588, 2.217, 14.742], [5.26, 2.918, 13.102], [7.272, 3.685, 17.63], [10.527, 8.93, 15.34], [0.466, 9.471, 18.544], [7.452, 7.0, 15.223], [9.1, 7.739, 15.94], [5.45, 6.122, 13.915], [5.595, 5.91, 18.509], [8.439, 0.097, 16.49], [6.622, 8.562, 13.251], [0.899, 7.708, 18.161], [4.568, 2.118, 14.58], [8.808, 6.167, 17.202], [1.75, 2.343, 19.067], [1.627, 2.601, 16.197], [5.572, 9.253, 18.23], [3.921, 3.25, 17.508], [5.058, 2.376, 11.323], [9.006, 1.71, 15.884], [0.657, 2.843, 11.427]]}, "run_times": ["melt and quench of 2 cells with the learned potential PET-MAD, 64 runs (166 atoms): 2,062 to 4,913 s each on 4 vCPUs (AMD EPYC, Intel Xeon).", "r²SCAN relaxation, 128 runs (166 atoms): 105 to 1,262 s each on 16 vCPUs (AMD EPYC, Intel Xeon).", "HSE06 single point, 4 runs (166 atoms): 441 to 734 s each on 16 vCPUs (AMD EPYC)."]}